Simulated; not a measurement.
{"material": "amorphous Si₂₅Ge₁₈Sb₈Se₄₉", "family": "infrared chalcogenide glasses", "design": {"base": "Se", "second": "Si", "second_percent": 25, "third": "Sb", "third_percent": 8, "fourth": "Ge", "fourth_percent": 18}, "nominal_atomic_percent": {"Ge": 18.0, "Sb": 8.0, "Se": 49.0, "Si": 25.0}, "method": "A learned potential (a NEP) cooled 6 melts of about 100 atoms (starting temperature 1200 K) at 0.7 K/ps, under 0.3 GPa, and another, PET-MAD, annealed them. r²SCAN+rVV10 then relaxed each glass's atoms and volume at 0 K. The melts were cooled under a load, which was chosen to bring six trial glasses near their measured densities. So fast a quench leaves more disorder than a real glass has, and the composition may really crystallise or unmix. VASP then calculated the cells in r²SCAN+rVV10 at one k-point, without spin. A cell counts as relaxed if no force is over 0.15 eV/Å. A learned potential proposes how the ions follow a strain or a field, and directions in which it slides are pinned. That can leave one cell's modulus a fifth too high. The moduli are Voigt's averages, an upper bound. Neighbours are counted within 0.4 Å of the sum of their covalent radii but not across four-membered rings, and their means are over the atoms. The mean bond length averages each kind of bond's median. The formation energy is from the elements' crystals and molecules, whose runs had their own cutoff and k-meshes, with no correction. The electrons' responses are plain r²SCAN's. The spectrum is of independent electrons on a finer mesh, with the empty bands raised by HSE06's shift. Tauc's line is fitted where α is 100,000 to 400,000 per cm. The index is at 1550 nm, from that spectrum alone. The index leaves out the defects' absorption, below the Tauc gap or under 0.25 eV in r²SCAN. A nearly gapless cell's index can be a fifth from the others'.", "check_against_measurements": {"summary": "Against measurements on chalcogenide films and glasses, this method's mean error, and its root-mean-square error in a change, were: density 3% low and 4% (32 cases, and 1 with no value); Young's modulus 14% low and 20% (32 cases); index 7% high and 11% (18 cases); dielectric constant κ 4% high and 24% (8 cases, and 2 with no value); Tauc gap 22% low and 29% (27 cases). Over amorphous materials of all sorts, they were 1% high and 2% for 50 bond lengths, and 1% high and 13% for 53 coordination numbers. Between like materials the Tauc gap did no better than predicting no change. There were too few cases to judge dielectric constant κ. No formation energy or thermal conductivity was compared.", "properties": {"density": {"bar": "met", "least_change_taken_as_resolved": "10%"}, "Young's modulus": {"bar": "missed, with an error in a change of 20%, against a bar of 13% and 44% for predicting no change", "least_change_taken_as_resolved": "22%"}, "refractive index": {"bar": "missed, with an error in a change of 11%, against a bar of 3.5% and 22% for predicting no change", "least_change_taken_as_resolved": "13%"}, "mean bond length": {"bar": "missed, with an error in a change of 2.7% among films, against a bar of 2% and 22% for predicting no change", "least_change_taken_as_resolved": "4%"}, "mean coordination number": {"bar": "missed, with an error in a change of 13% (15% among films), against a bar of 10% and 69% for predicting no change", "least_change_taken_as_resolved": "17%"}}, "failed": {"Tauc gap, between like materials": "an error in a change of 29%, against a bar of 9% and 24% for predicting no change"}}, "remarks": ["Tauc's line is fitted to the cells' mean r²SCAN spectrum of independent electrons, raised by that much, where α is 100,000 to 400,000 cm⁻¹."], "density_g_per_cm3": {"mean": 4.037, "standard_error": 0.018, "cells": 6}, "youngs_modulus_gpa": {"mean": 26.517, "standard_error": 0.727, "cells": 6}, "refractive_index": {"mean": 2.886, "standard_error": 0.034, "cells": 4}, "static_dielectric_constant": {"mean": 11.505, "standard_error": 0.196, "cells": 4}, "tauc_gap_ev": {"mean": 1.304, "standard_error": 0.044, "cells": 4}, "mean_coordination": {"mean": 2.943, "standard_error": 0.015, "cells": 6}, "mean_bond_length_angstrom": {"mean": 2.409, "standard_error": 0.004, "cells": 6}, "formation_energy_ev_per_atom": {"mean": -0.2, "standard_error": 0.006, "cells": 6}, "reuss_lower_bound_on_youngs_modulus_gpa": 23.668, "neighbours": {"Ge": {"Ge": {"number": 1.019, "median_distance_angstrom": 2.5}, "Sb": {"number": 0.537, "median_distance_angstrom": 2.696}, "Se": {"number": 1.491, "median_distance_angstrom": 2.446}, "Si": {"number": 0.685, "median_distance_angstrom": 2.421}}, "Sb": {"Ge": {"number": 1.208, "median_distance_angstrom": 2.696}, "Sb": {"number": 0.667, "median_distance_angstrom": 2.895}, "Se": {"number": 0.729, "median_distance_angstrom": 2.669}, "Si": {"number": 0.5, "median_distance_angstrom": 2.628}}, "Se": {"Ge": {"number": 0.548, "median_distance_angstrom": 2.446}, "Sb": {"number": 0.119, "median_distance_angstrom": 2.669}, "Si": {"number": 1.422, "median_distance_angstrom": 2.293}}, "Si": {"Ge": {"number": 0.493, "median_distance_angstrom": 2.421}, "Sb": {"number": 0.16, "median_distance_angstrom": 2.628}, "Se": {"number": 2.787, "median_distance_angstrom": 2.293}, "Si": {"number": 0.56, "median_distance_angstrom": 2.364}}}, "spectrum": {"note": "Near and below the gap it includes the defect states that so fast a quench leaves.", "photon_energy_ev": [0.3, 0.8, 1.3, 1.8, 2.3, 2.8, 3.3, 3.8, 4.3], "epsilon_2": [0.0, 0.166, 1.188, 2.085, 3.74, 5.358, 6.91, 8.457, 9.169]}, "notes_on_the_results": {"remarks": ["HSE06's highest filled and lowest empty levels at Γ, which may be a defect's, lie 0.97, 1.01, 0.82, 0.67 eV apart in the cells. It puts the six levels on each side of the gap 0.40 eV further apart, on average, than r²SCAN does.", "The cells' own indices are 2.858, 2.979, 2.821, 2.882, and those cells' mean density is 4.035 g/cm³."]}, "run_times": ["melt and quench on a learned NEP in LAMMPS, and an anneal on PET-MAD-S 1.6, 6 runs (100 atoms): 1,028 to 1,376 s each on 4 vCPUs (AMD EPYC).", "r²SCAN+rVV10 relaxation in VASP, 6 runs (100 atoms): 371 to 1,507 s each on 16 vCPUs (AMD EPYC).", "r²SCAN response to a field in VASP, 4 runs (100 atoms): 1,660 to 2,665 s each on 16 vCPUs (AMD EPYC).", "r²SCAN+rVV10 force constants in VASP, 4 runs (100 atoms): 418 to 1,001 s each on 16 vCPUs (AMD EPYC, Intel Xeon).", "r²SCAN+rVV10 elastic constants in VASP, 6 runs (100 atoms): 742 to 3,528 s each on 16 vCPUs (AMD EPYC, Intel Xeon).", "HSE06 levels in VASP, 4 runs (100 atoms): 114 to 172 s each on 16 vCPUs (AMD EPYC, Intel Xeon).", "r²SCAN optical spectrum in VASP, 4 runs (100 atoms): 503 to 1,012 s each on 16 vCPUs (AMD EPYC)."]}